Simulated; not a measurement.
{"formula": "LaRh2P2", "space_group": "P4/nmm", "property": "surface energy and work function", "of": {"face": "(1 0 0)", "termination": "LaRh2P2, with LaRh2P2 at 2.10 Å beneath it as cut"}, "method": {"name": "r²SCAN on a slab", "program": "dft", "known_error": "In our r²SCAN tests, work functions were 0.2 eV too low on average and up to 0.7 (37 faces of 16 crystals), and five elements' mean surface energies within 21% of measurement; compounds' are untested."}, "notes": ["The surface stress is rough: in our test on one face of a metal, it went from 0.8 to 1.9 N/m with the mesh and the thickness.", "The cut breaks 14.9 La–P (3.13 to 3.19 Å), 14.9 La–Rh (3.23 to 3.25 Å), 9.9 Rh–P (2.35 to 2.48 Å) and 5.0 Rh–Rh (2.97 Å) bonds per nm², for the two new faces together.", "The slab is bare and stoichiometric. A learned potential (PET-OMat) chose its cut and starting positions, from which r²SCAN relaxed it. A reconstruction may have been missed, and no other thickness was tried."], "caution": "Some of these results are doubtful; see the notes after them.", "values": {"surface_energy_J_per_m2": 1.02, "work_function_eV": 3.85, "tensile_surface_stress_averaged_over_directions_N_per_m": 1.9, "outer_atoms_move_out_from_slab_middle_A": {"La": 0.0, "Rh": {"least": -0.47, "greatest": 0.12}, "P": {"least": -0.11, "greatest": 0.29}}}, "structure": {"origin_choice": 2, "cell": {"a": 4.201, "c": 9.608}, "sites": [["La", "2c", 0.25, 0.25, 0.2581], ["Rh", "2a", 0.75, 0.25, 0], ["Rh", "2c", 0.25, 0.25, 0.6093], ["P", "2b", 0.75, 0.25, 0.5], ["P", "2c", 0.25, 0.25, 0.8632]], "relaxed_in": "r²SCAN", "starting_structure": "a calculated one from the Materials Project", "slab": {"atoms": 30, "thickness_A": 12.6, "surface_cell": {"a": 4.2, "b": 9.61, "gamma": 90.0}}}, "ground_state": {"method": "r²SCAN", "program": "dft", "energy_above_hull_meV_per_atom": 2, "magnetic_order": "none"}, "notes_on_the_results": {"notes": ["The final run, on a finer mesh than the relaxation's, leaves forces of up to 0.09 eV/Å, so the moves are rough."]}, "run_times": {"this_property": ["The learned potential PET-OMat, first guess at the structure, which DFT may not use (10 atoms): 9 s on 4 vCPUs (Intel Xeon).", "The learned potential PET-OMat, screening and relaxations of candidate slabs, 3 runs (at most 112 atoms): from 32 s (1 face) to 2.5 min (13 faces) on 16 vCPUs (Intel Xeon), summing to 3.7 min.", "r²SCAN relaxation in a fixed cell, 5 runs (cell with vacuum): from 23 s (20 atoms, 81 k-points, 5 steps) to 52 s (30 atoms, 36 k-points, 6 steps) on 16 vCPUs (AMD EPYC), summing to 3.5 min.", "r²SCAN single point, 9 runs: from 11 s (10 atoms, 1,183 k-points) to 54 s (40 atoms, 100 k-points, cell with vacuum) on 16 vCPUs (AMD EPYC), summing to 4.2 min.", "Together these used 3.0 vCPU-hours.", "These runs were for 5 cuts of its faces together."]}}